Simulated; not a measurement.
{"formula": "YB2C", "space_group": "Pbam", "property": "surface energy and work function", "of": {"face": "(1 0 0)", "termination": "C, with B at 0.37 Å beneath it as cut"}, "method": {"name": "r²SCAN on a slab", "program": "dft", "known_error": "In our r²SCAN tests, work functions were 0.2 eV too low on average and up to 0.7 (37 faces of 16 crystals), and five elements' mean surface energies within 21% of measurement; compounds' are untested."}, "notes": ["The surface stress is rough: in our test on one face of a metal, it went from 0.8 to 1.9 N/m with the mesh and the thickness.", "The slab is bare and stoichiometric. A learned potential (PET-OMat) chose its cut and starting positions, from which r²SCAN relaxed it. A reconstruction may have been missed, and no other thickness was tried."], "values": {"surface_energy_J_per_m2": 2.14, "work_function_eV": 4.5, "tensile_surface_stress_averaged_over_directions_N_per_m": 0.0, "outer_atoms_move_out_from_slab_middle_A": {"C": -0.31}}, "structure": {"cell": {"a": 6.728, "b": 6.84, "c": 3.74}, "sites": [["Y", "4g", 0.1877, 0.1931, 0], ["B", "4h", 0.0971, 0.9056, 0.5], ["B", "4h", 0.152, 0.4672, 0.5], ["C", "4h", 0.0418, 0.6773, 0.5]], "relaxed_in": "r²SCAN", "starting_structure": "a calculated one from the Materials Cloud three-dimensional crystals database, as copied in the data set Massive Atomic Diversity", "slab": {"atoms": 32, "thickness_A": 13.5, "surface_cell": {"a": 3.74, "b": 6.84, "gamma": 90.0}}}, "ground_state": {"method": "r²SCAN", "program": "dft", "energy_above_hull_meV_per_atom": 0, "magnetic_order": "none"}, "notes_on_the_results": {"notes": ["The cut breaks 15.6 Y–B (2.76 Å), 15.6 Y–C (2.58 Å), 11.7 Y–Y (3.45 to 3.65 Å), 7.8 B–B (1.84 to 2.09 Å) and 7.8 B–C (1.64 Å) bonds per nm², for the two new faces together."]}, "run_times": {"this_property": ["The learned potential PET-OMat, first guess at the structure, which DFT may not use (16 atoms): 8 s on 4 vCPUs (AMD EPYC).", "The learned potential PET-OMat, screening and relaxations of candidate slabs, 4 runs (at most 112 atoms): from 53 s (1 face) to 3.7 min (13 faces) on 16 vCPUs (AMD EPYC), summing to 7.4 min.", "r²SCAN relaxation in a fixed cell, 3 runs (cell with vacuum): from 19 s (32 atoms, 60 k-points, 5 steps) to 67 s (80 atoms, 24 k-points, 7 steps) on 16 vCPUs (AMD EPYC), summing to 1.9 min.", "r²SCAN single point, 6 runs: from 13 s (16 atoms, 1,350 k-points) to 61 s (80 atoms, 48 k-points, cell with vacuum) on 16 vCPUs (AMD EPYC), summing to 2.6 min.", "Together these used 3.2 vCPU-hours.", "These runs were for 3 cuts of its faces together."]}}